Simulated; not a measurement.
{"formula": "VMnCoAl", "space_group": "P4mm", "property": "magnetic ground state among collinear orders", "method": {"name": "r²SCAN", "program": "dft", "known_error": "On metals of V to Ni other than oxides and halides in our tests, it told rightly whether a magnet has a net moment or is an antiferromagnet in 82 of 96, made strong magnets' net moments 14% too large on average, and gave moments to 13 of 22 that have no magnetic order. Its competing phases and elements may have used any of our builds. Put on one zero, their energies agreed within 0.13 meV per atom in nine of ten, but about one magnetic run in fifty ended in another state."}, "notes": ["The moments are spins alone, and a site's is that within a sphere whose radius is about 0.4 of its atom's shortest bond.", "The polarisation is averaged over about 0.1 eV.", "Moments that are too large can reverse the polarisation's sign, as they do in iron.", "r²SCAN puts the magnetic metals Cr, Fe and Co too low in energy beside many of their compounds, so one that has been made can seem unstable, most of all where that element is among its competing phases.", "In our tests r²SCAN made most magnetic metals' net moments too large, a few by over half. A weak moment can be several times too large, and even a large one may not be real."], "caution": "Some of these results are doubtful; see the notes after them.", "values": {"magnetic_order": "ferrimagnetic", "kind_of_order_is_decided_in_this_method": true, "net_moment_μB_per_formula_unit": 0.19, "magnetisation_T": 0.047, "site_moments_μB": {"V": 0.26, "Mn": -0.73, "Co": 0.79}, "spin_polarisation_at_fermi_level_percent": 71, "list_of_orders": [{"order": "the ground state's order (spins opposed in all of the Mn–V pairs at 2.40 Å, none of the Co–V pairs at 2.51 Å, none of the Mn–Mn pairs at 2.88 Å, none of the Co–Co pairs at 2.88 Å and none at 5.68 Å)", "energy_meV_per_magnetic_atom": 0}, {"order": "spins opposed in all of the Mn–V pairs at 2.40 Å, all of the Co–V pairs at 2.51 Å, none of the Mn–Mn pairs at 2.88 Å, none of the Co–Co pairs at 2.88 Å and all at 5.68 Å (0.4 μB on Mn)", "energy_meV_per_magnetic_atom": 4.5}, {"order": "spins opposed in half of the Mn–Mn pairs at 2.88 Å, half of the Co–Co pairs at 2.88 Å and all at 5.68 Å (no moment on V and 0.3 μB on Mn)", "energy_meV_per_magnetic_atom": 8.6}]}, "structure": {"cell": {"a": 2.878, "c": 5.675}, "sites": [["V", "1a", 0, 0, 0], ["Mn", "1b", 0.5, 0.5, 0.2234], ["Co", "1b", 0.5, 0.5, 0.7426], ["Al", "1a", 0, 0, 0.4917]], "relaxed_in": "r²SCAN", "starting_structure": "a calculated one from the Alexandria database"}, "ground_state": {"method": "r²SCAN", "program": "dft", "energy_above_hull_meV_per_atom": 127}, "notes_on_the_results": {"notes": ["By their coarse meshes of k-points, the list's energies can be several meV off.", "Spins are opposed in all of the Co–Mn pairs at 2.73 Å and in none of the Co–Co pairs at 2.88 Å.", "This is the lowest state found from 18 collinear starts. The list's distances and energies, per Mn or Co atom, are from rougher runs with fewer k-points, on the structure relaxed from parallel spins. Some spins of a parallel start turned over by themselves, so there is no relaxed parallel state to compare with. The list leaves out further states, from +8.7 up."]}}